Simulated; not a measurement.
{"formula": "K2TlMoF6", "space_group": "P2_1/c", "property": "orbital make-up of the electronic states", "method": {"name": "r²SCAN+U (U = 2.7 eV on Mo), with Löwdin's projections of the states", "program": "our DFT code", "known_error": "In our tests on eleven compounds of Cr to Ni, VASP's U, which acts on other orbitals than our DFT code's, gave the d states 1 to 9 points more of the valence edge, in one made the lowest empty state another band's, and moved the d states' centre up by up to 0.4 eV and the anion's p down by up to 0.6 in the five where those were compared, while another choice of orbitals often changes a share by 10 to 60% of itself."}, "notes": ["Our DFT code projects the states on free atoms' orbitals, made orthogonal by Löwdin's method, and our own script averages over energy, so counts and shares are approximate.", "A shell's centre is the mean energy of the middle 80% of its filled states, over all its element's atoms, and its marks are the means around their 10% and 90% points. Its count includes its share of the bonds, so a formally empty shell has one too.", "What a shell has below the lowest energy that is counted, as in the 2s bands of N, O and F, is left out, so its count can be short.", "Energies are from the valence-band top, and states are counted down to −12 eV, or −17 for K 3p and Tl 6s. A shell may have gaps between its marks, so its centre is a mean and needn't be a level. Weight in a distant band can pull a mark far out, and the centre too.", "The U lowers the filled states of the shell that it acts on and raises the empty ones, so these figures depend on its size.", "The shares of the highest filled and the lowest empty state are means over any states that are degenerate with them. Those within 0.3 eV can differ, since a flatter band nearby can outweigh that state.", "The rest of the states lies in shells that aren't named, such as most elements' outer s, or in no orbital, as between the atoms. Most metals' empty p shells aren't projected on, so their neighbours' counts and shares take in part of that weight.", "These states are calculated without spin–orbit coupling, which would split Tl 6p.", "The remaining notes are on the crystal's structure and ground state.", "The gap in r²SCAN+U may be too narrow, but a U on Mo or W can also open a gap in a crystal that is really a metal.", "r²SCAN+U can choose the wrong magnetic order, or give one to a crystal that really has none."], "caution": "The crystal's structure or ground state is in some doubt; see the notes after the results.", "values": {"filled_shells": {"K 3p": {"electrons_per_atom": 6.0, "centre_eV": -12.53, "lower_mark_eV": -12.6, "upper_mark_eV": -12.5}, "Tl 6s": {"electrons_per_atom": 1.9, "centre_eV": -3.53, "lower_mark_eV": -6.1, "upper_mark_eV": -1.9}, "Tl 6p": {"electrons_per_atom": 0.4, "centre_eV": -4.57, "lower_mark_eV": -5.5, "upper_mark_eV": -2.8}, "Mo 4d": {"electrons_per_atom": 3.9, "centre_eV": -2.44, "lower_mark_eV": -5.5, "upper_mark_eV": -0.1}, "F 2p": {"electrons_per_atom": 5.7, "centre_eV": -4.18, "lower_mark_eV": -5.4, "upper_mark_eV": -3.2}}, "shares_within_0.3_eV_of_the_valence_band_top_percent": {"Mo 4d": 67, "F 2p": 29, "Tl 6p": 1, "the rest": 2}, "shares_within_0.3_eV_of_the_conduction_band_bottom_percent": {"Tl 6p": 64, "Mo 4d": 10, "F 2p": 3, "Tl 6s": 1, "the rest": 21}, "shares_of_the_highest_filled_state_percent": {"Mo 4d": 62, "F 2p": 33, "Tl 6s": 3, "the rest": 2}, "shares_of_the_lowest_empty_state_percent": {"Tl 6p": 65, "Mo 4d": 11, "F 2p": 3, "the rest": 22}, "other_spins_edge_below_the_valence_band_top_eV": 1.74, "other_spins_edge_above_the_conduction_band_bottom_eV": 0.13, "top_and_bottom_have_opposite_spins": false}, "structure": {"cell": {"a": 6.229, "b": 6.63, "c": 10.669, "beta": 124.08}, "sites": [["K", "4e", 0.2218, 0.0531, 0.7402], ["Tl", "2a", 0, 0, 0], ["Mo", "2d", 0.5, 0, 0.5], ["F", "4e", 0.1847, 0.1652, 0.4583], ["F", "4e", 0.2586, 0.7493, 0.4138], ["F", "4e", 0.4102, 0.0777, 0.2878]], "relaxed_in": "r²SCAN+U (U = 2.7 eV on Mo)", "starting_structure": "a calculated one from the Alexandria database"}, "ground_state": {"method": "r²SCAN+U", "program": "our DFT code", "energy_above_hull_meV_per_atom": 10, "magnetic_order": "ferromagnetic", "kind_of_order_is_decided_in_this_method": false}, "notes_on_the_results": {"notes": ["The highest energy at which K 3p holds most of the states is −12.42 eV, and the next band begins 1.95 eV above that.", "The remaining notes are on the crystal's structure and ground state.", "The magnetic order is undecided, since the lowest states are too close to rank with confidence.", "The gap depends on the order: in r²SCAN+U and on the same k-points, another state, with opposed spins and no net moment, has a gap that is 0.12 eV wider."]}, "run_times": {"this_property": ["Our DFT code, r²SCAN+U single point with density of states (20 atoms, 48 k-points, 567-point k-mesh for the density of states, spin-polarised): 1.9 min on 16 vCPUs (Intel Xeon)."]}}